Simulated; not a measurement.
{"formula": "Ra2AlH7", "space_group": "C2/c", "property": "relaxed structure and formation energy", "method": {"name": "r²SCAN", "program": "dft", "known_error": "On compounds other than oxides and halides in our tests, it missed measured formation enthalpies by 0.06 eV per atom and volumes by 1.6% on average."}, "notes": ["A learned potential took the relaxation's first steps, and DFT finished it. No distortion of lower symmetry was looked for, except any that an order of spins or orbitals brings, so the crystal may be unstable against one.", "The values with spin–orbit coupling rest on a further run, with no atom moved. All the others leave it out.", "The hull is built from a list of measured and predicted phases of these elements, in the same method. Most of those were relaxed by a learned potential and then loosely by DFT, which in a few left the potential's cell as it was.", "The formation energy leaves out zero-point energy, which matters with so much hydrogen.", "A label such as Ra1 counts that element's sites, in the structure's order.", "The formation energy is relative to bcc Ra, fcc Al and H₂ molecules.", "Our list of phases has no other structure of this formula, so none was compared.", "Nearly all the compounds of Ra from which the hull is built are copies of like elements' compounds, so a missing competing phase is likelier than usual.", "Radium has no stable isotope, so this crystal is radioactive.", "The gap in r²SCAN is typically 20 to 30% too narrow, by our tests."], "values": {"formation_energy_eV_per_atom": -0.476, "energy_above_hull_meV_per_atom": 0, "cohesive_energy_eV_per_atom": 2.76, "band_gap_eV": 3.63, "gap_is_direct": false, "least_direct_gap_eV": 3.74, "density_g_per_cm3": 5.26, "volume_Å3_per_atom": 15.35, "magnetic_order": "none", "formation_energy_with_spin_orbit_eV_per_atom": -0.476, "band_gap_with_spin_orbit_eV": 3.62, "least_direct_gap_with_spin_orbit_eV": 3.74, "dimensions_of_bonding": 3, "is_polar": false, "nearest_neighbours_Å": {"Al–H": 1.74, "Ra–H": 2.67}, "neighbours": {"Ra1": "11 H at 2.72 to 3.02 Å", "Ra2": "10 H at 2.67 to 2.97 Å", "Al": "6 H (4 at 1.74, 1 at 1.76 and 1 at 1.79 Å) [AlH₆ octahedron]", "H1": "4 Ra at 2.71 to 2.88 Å", "H2, H4, H5, H6 and H7": "1 Al at 1.74 to 1.79 Å and 3 Ra at 2.67 to 3.02 Å", "H3": "1 Al at 1.76 Å and 2 Ra at 2.88 and 2.97 Å"}, "shortest_distances_of_other_pairs_Å": {"Ra–Al": 3.47}, "lowest_mixture_of_other_formulas": [{"formula": "RaAlH5", "space_group": "Pna2_1", "share_of_atoms": 0.7, "formation_energy_eV_per_atom": -0.412, "structure_is_by_analogy": true}, {"formula": "RaH2", "space_group": "Pnma", "share_of_atoms": 0.3, "formation_energy_eV_per_atom": -0.536, "structure_is_by_analogy": true}], "energy_above_that_mixture_meV_per_atom": -27}, "structure": {"cell": {"a": 14.609, "b": 10.502, "c": 8.81, "beta": 114.7}, "sites": [["Ra", "8f", 0.0937, 0.1633, 0.0187], ["Ra", "8f", 0.1448, 0.4247, 0.4779], ["Al", "8f", 0.1763, 0.1438, 0.7025], ["H", "8f", 0.0566, 0.3961, 0.125], ["H", "8f", 0.085, 0.0456, 0.7199], ["H", "8f", 0.1045, 0.1478, 0.4855], ["H", "8f", 0.1044, 0.2759, 0.7212], ["H", "8f", 0.2364, 0.2565, 0.324], ["H", "8f", 0.2408, 0.0079, 0.6882], ["H", "8f", 0.2472, 0.1451, 0.9171]], "relaxed_in": "r²SCAN", "before_relaxation": {"source": "a guess, made by putting other elements into another crystal's structure, with its cell estimated from like compounds, by learned potentials and a fit to DFT's volumes", "space_group": "C2/c", "cell": {"a": 14.737, "b": 10.602, "c": 8.83, "beta": 114.82}, "sites": [["Ra", "8f", 0.0917, 0.1658, 0.0206], ["Ra", "8f", 0.1422, 0.425, 0.4727], ["Al", "8f", 0.1767, 0.1423, 0.7022], ["H", "8f", 0.057, 0.4001, 0.1208], ["H", "8f", 0.0875, 0.0468, 0.722], ["H", "8f", 0.1083, 0.142, 0.487], ["H", "8f", 0.1075, 0.2744, 0.7162], ["H", "8f", 0.2359, 0.2616, 0.3258], ["H", "8f", 0.2434, 0.0075, 0.6942], ["H", "8f", 0.2473, 0.1444, 0.9174]]}}, "notes_on_the_results": {"notes": ["Through its 11 H, Ra1 shares faces with 2 Ra and 2 Al, edges with 6 Ra and 2 Al, and corners with 3 Ra. Through its 10 H, Ra2 shares faces with 1 Ra and 1 Al, edges with 9 Ra and 2 Al, and a corner with 1 Ra. Through its 6 H, Al shares faces with 3 Ra, and edges with 4 Ra.", "The relaxed crystal is itself among the listed phases, one built by analogy with a form of Ba₂AlH₇.", "No moments survive from a start with parallel spins.", "The band gap is indirect, from a point near k = (0.17, 0, −0.48) to a point near k = (0, 0.51, 0). The least direct gap lies at a point near k = (0, 0.4, 0). Here k is in the reciprocal axes of the conventional cell."]}, "run_times": {"relaxation_and_ground_state": ["The learned potential PET-MAD, first guess at the structure, which DFT may not use (40 atoms): 11 s on 4 vCPUs (AMD EPYC).", "r²SCAN single point, 2 runs (40 atoms): 16 s (75 k-points) and 38 s (18 k-points, spin-polarised) on 16 vCPUs (Intel Xeon).", "r²SCAN single point (40 atoms, 12 k-points): 26 s on 4 vCPUs (Intel Xeon).", "r²SCAN relaxation (40 atoms, 18 k-points, 7 steps): 64 s on 16 vCPUs (Intel Xeon).", "r²SCAN single point with band energies, 3 runs (40 atoms, 18 k-points): from 37 s (bands at 51 k-points) to 90 s (bands at 70 k-points) on 16 vCPUs (Intel Xeon), summing to 2.9 min.", "r²SCAN+SOC single point with band energies (40 atoms, 12 k-points, bands at 14 k-points): 3.6 min on 16 vCPUs (Intel Xeon).", "Together these used 2.3 vCPU-hours."]}}